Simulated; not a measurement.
{"material": "amorphous Sc₀.₆Zr₀.₄O₁.₄₆N₀.₁₆ on GaN", "family": "amorphous insulators on GaN and silicon carbide", "design": {"channel": "GaN", "host": "Sc", "guest": "Zr", "share": 0.4, "nitrogen": 0.1}, "what": "one periodic stack of amorphous Sc₀.₆Zr₀.₄O₁.₄₆N₀.₁₆ and GaN(0001), with two interfaces", "formula": "Ga120Sc26Zr17H18N128O70", "method": "Quenched from the melt with the learned potential PET-MAD, and partly relaxed in r²SCAN with the channel's inner planes held. The barriers use this stack's line-up, HSE06 edges for the channel, and dielectric-dependent PBE0 edges for the vibrating glass. The channel is two mirrored halves, whose backs are capped with hydrogen and face each other across a gap.", "check_against_measurements": {"summary": "Barriers for holes were compared with 18 photoemission values from three groups, mostly of simple oxides on GaN. A change of insulator within one group's values was 0.63 eV off, against 1.03 eV for predicting no change, but among the metal oxides alone it was hardly better than predicting no change. Barriers for electrons failed the same check (1.6 eV off, no better than no change), and oxynitrides, the interface's own dipole and the other properties are unchecked.", "properties": {"barrier for holes": {"bar": "missed, with an error in a change of 0.63 eV, where 0.5 was allowed and predicting no change gives 1.03", "least_change_taken_as_resolved": "0.65 eV"}}, "failed": {"barrier for electrons": "an error in a change of 1.63 eV, against a bar of 0.50 and 1.60 for predicting no change"}}, "known_limit": "Against 12 measured cases on GaN and SiC, ten of this method's conduction edges were within about 0.8 eV, as often high as low. MgO's was about 3 eV too low, and that of an oxide of Al and Ti 1.5 eV too high. So a change in the barrier for electrons between insulators was no better than predicting none.", "caveats": ["By our own rule, a cell is partly crystallised if its cations' strongest Bragg peak is over half a perfect crystal's. Glassy ones have 0.15 to 0.4 of it, and some lie between.", "The hybrid's gaps of these glasses can miss those of real films by about 2 eV either way. Silica's is 9.9 eV against a measured 8.9 (Afanas'ev and Stesmans, 2000), and MgO's barriers on GaN are 2.3 eV for holes and 0.1 for electrons, against a measured 1.2 and 2.8 (Supardan and colleagues, 2019)."], "quench_ps": 13.8, "partly_crystallised": false, "strongest_bragg_peak_of_the_cations": 0.488, "barriers_ev": {"electrons": 1.316, "holes": 0.29}, "r2scan_gap_at_one_k_point_ev": 1.989, "largest_force_left_ev_angstrom": 0.095, "structure_from_learned_potential": {"lattice_angstrom": [[9.567, 5.524, 0.0], [-9.567, 5.524, 0.0], [0.0, 0.0, 46.808]], "sites_fractional": [["Ga", 0.9959, 0.4983, 0.5992], ["Ga", 0.1633, 0.8326, 0.6003], ["Ga", 0.9951, 0.9943, 0.5991], ["Ga", 0.1648, 0.3322, 0.5979], ["Ga", 0.3296, 0.666, 0.5992], ["Ga", 0.3294, 0.1645, 0.6002], ["Ga", 0.4981, 0.4992, 0.5994], ["Ga", 0.6636, 0.8334, 0.5989], ["Ga", 0.4946, 0.9983, 0.6007], ["Ga", 0.6636, 0.3323, 0.6003], ["Ga", 0.8316, 0.664, 0.5989], ["Ga", 0.8254, 0.164, 0.598], ["N", 0.1635, 0.6647, 0.5857], ["N", 0.3307, 0.9994, 0.586], ["N", 0.1643, 0.1641, 0.5858], ["N", 0.3321, 0.5004, 0.5859], ["N", 0.4957, 0.833, 0.5863], ["N", 0.4974, 0.3324, 0.5865], ["N", 0.6643, 0.6656, 0.5859], ["N", 0.8287, 0.9984, 0.5851], ["N", 0.6593, 0.1649, 0.586], ["N", 0.8287, 0.4963, 0.5856], ["N", 0.9969, 0.8297, 0.5856], ["N", 0.9963, 0.3317, 0.5857], ["Ga", 0.1665, 0.6667, 0.5441], ["Ga", 0.3332, 0.0, 0.5443], ["Ga", 0.1667, 0.166, 0.544], ["Ga", 0.3336, 0.5004, 0.5438], ["Ga", 0.4995, 0.8338, 0.5441], ["Ga", 0.4998, 0.333, 0.5443], ["Ga", 0.6665, 0.6667, 0.544], ["Ga", 0.833, 0.9998, 0.5437], ["Ga", 0.6652, 0.1664, 0.544], ["Ga", 0.8327, 0.4994, 0.5439], ["Ga", 1.0, 0.8328, 0.5439], ["Ga", 0.9995, 0.3334, 0.5438], ["N", 0.0, 0.5, 0.5303], ["N", 0.1667, 0.8333, 0.5303], ["N", 0.0, 0.0, 0.5303], ["N", 0.1667, 0.3333, 0.5303], ["N", 0.3333, 0.6667, 0.5303], ["N", 0.3333, 0.1667, 0.5303], ["N", 0.5, 0.5, 0.5303], ["N", 0.6667, 0.8333, 0.5303], ["N", 0.5, 0.0, 0.5303], ["N", 0.6667, 0.3333, 0.5303], ["N", 0.8333, 0.6667, 0.5303], ["N", 0.8333, 0.1667, 0.5303], ["Ga", 0.0, 0.5, 0.4884], ["Ga", 0.1667, 0.8333, 0.4884], ["Ga", 0.0, 0.0, 0.4884], ["Ga", 0.1667, 0.3333, 0.4884], ["Ga", 0.3333, 0.6667, 0.4884], ["Ga", 0.3333, 0.1667, 0.4884], ["Ga", 0.5, 0.5, 0.4884], ["Ga", 0.6667, 0.8333, 0.4884], ["Ga", 0.5, 0.0, 0.4884], ["Ga", 0.6667, 0.3333, 0.4884], ["Ga", 0.8333, 0.6667, 0.4884], ["Ga", 0.8333, 0.1667, 0.4884], ["N", 0.1667, 0.6667, 0.4748], ["N", 0.3333, 1.0, 0.4748], ["N", 0.1667, 0.1667, 0.4748], ["N", 0.3333, 0.5, 0.4748], ["N", 0.5, 0.8333, 0.4748], ["N", 0.5, 0.3333, 0.4748], ["N", 0.6667, 0.6667, 0.4748], ["N", 0.8333, 1.0, 0.4748], ["N", 0.6667, 0.1667, 0.4748], ["N", 0.8333, 0.5, 0.4748], ["N", 0.0, 0.8333, 0.4748], ["N", 1.0, 0.3333, 0.4748], ["Ga", 0.1667, 0.6667, 0.433], ["Ga", 0.3333, 1.0, 0.433], ["Ga", 0.1667, 0.1667, 0.433], ["Ga", 0.3333, 0.5, 0.433], ["Ga", 0.5, 0.8333, 0.433], ["Ga", 0.5, 0.3333, 0.433], ["Ga", 0.6667, 0.6667, 0.433], ["Ga", 0.8333, 1.0, 0.433], ["Ga", 0.6667, 0.1667, 0.433], ["Ga", 0.8333, 0.5, 0.433], ["Ga", 0.0, 0.8333, 0.433], ["Ga", 1.0, 0.3333, 0.433], ["N", 0.0, 0.5, 0.4193], ["N", 0.1667, 0.8333, 0.4193], ["N", 0.0, 0.0, 0.4193], ["N", 0.1667, 0.3333, 0.4193], ["N", 0.3333, 0.6667, 0.4193], ["N", 0.3333, 0.1667, 0.4193], ["N", 0.5, 0.5, 0.4193], ["N", 0.6667, 0.8333, 0.4193], ["N", 0.5, 0.0, 0.4193], ["N", 0.6667, 0.3333, 0.4193], ["N", 0.8333, 0.6667, 0.4193], ["N", 0.8333, 0.1667, 0.4193], ["Ga", 0.0, 0.5, 0.3775], ["Ga", 0.1667, 0.8333, 0.3775], ["Ga", 0.0, 0.0, 0.3775], ["Ga", 0.1667, 0.3333, 0.3775], ["Ga", 0.3333, 0.6667, 0.3775], ["Ga", 0.3333, 0.1667, 0.3775], ["Ga", 0.5, 0.5, 0.3775], ["Ga", 0.6667, 0.8333, 0.3775], ["Ga", 0.5, 0.0, 0.3775], ["Ga", 0.6667, 0.3333, 0.3775], ["Ga", 0.8333, 0.6667, 0.3775], ["Ga", 0.8333, 0.1667, 0.3775], ["N", 0.1667, 0.6667, 0.3638], ["N", 0.3333, 1.0, 0.3638], ["N", 0.1667, 0.1667, 0.3638], ["N", 0.3333, 0.5, 0.3638], ["N", 0.5, 0.8333, 0.3638], ["N", 0.5, 0.3333, 0.3638], ["N", 0.6667, 0.6667, 0.3638], ["N", 0.8333, 1.0, 0.3638], ["N", 0.6667, 0.1667, 0.3638], ["N", 0.8333, 0.5, 0.3638], ["N", 0.0, 0.8333, 0.3638], ["N", 1.0, 0.3333, 0.3638], ["H", 0.3333, 1.0, 0.342], ["H", 0.1667, 0.1667, 0.342], ["H", 0.3333, 0.5, 0.342], ["H", 0.5, 0.8333, 0.342], ["H", 0.6667, 0.6667, 0.342], ["H", 0.6667, 0.1667, 0.342], ["H", 0.8333, 0.5, 0.342], ["H", 0.0, 0.8333, 0.342], ["H", 1.0, 0.3333, 0.342], ["Ga", 0.0006, 0.5016, 0.9989], ["Ga", 0.1669, 0.8328, 0.0015], ["Ga", 0.9967, 0.9985, 0.0015], ["Ga", 0.1672, 0.3354, 0.0017], ["Ga", 0.3333, 0.6671, 0.0012], ["Ga", 0.3351, 0.1678, 0.0014], ["Ga", 0.4999, 0.5004, 0.0002], ["Ga", 0.6679, 0.8344, 0.9981], ["Ga", 0.5022, 0.0009, 0.0009], ["Ga", 0.6677, 0.3344, 0.0002], ["Ga", 0.8323, 0.6653, 0.0], ["Ga", 0.8333, 0.165, 0.0005], ["N", 0.1663, 0.6663, 0.0143], ["N", 0.3335, 0.0, 0.0142], ["N", 0.1659, 0.1657, 0.014], ["N", 0.3351, 0.5012, 0.0145], ["N", 0.5019, 0.8334, 0.0132], ["N", 0.5013, 0.3349, 0.0137], ["N", 0.6665, 0.6672, 0.0131], ["N", 0.8316, 0.9985, 0.0143], ["N", 0.6683, 0.1688, 0.0141], ["N", 0.8338, 0.5002, 0.0135], ["N", 0.9991, 0.8323, 0.0137], ["N", 0.9989, 0.3343, 0.0132], ["Ga", 0.1663, 0.6661, 0.0557], ["Ga", 0.3335, 0.9999, 0.0558], ["Ga", 0.1666, 0.1664, 0.0558], ["Ga", 0.3341, 0.5004, 0.0559], ["Ga", 0.5009, 0.8334, 0.0552], ["Ga", 0.5007, 0.334, 0.0556], ["Ga", 0.6669, 0.6673, 0.0551], ["Ga", 0.8325, 0.9995, 0.0557], ["Ga", 0.667, 0.1672, 0.0556], ["Ga", 0.8337, 0.5002, 0.0553], ["Ga", 0.9997, 0.8329, 0.0557], ["Ga", 0.9995, 0.3337, 0.0553], ["N", 0.0, 0.5, 0.0692], ["N", 0.1667, 0.8333, 0.0692], ["N", 0.0, 0.0, 0.0692], ["N", 0.1667, 0.3333, 0.0692], ["N", 0.3333, 0.6667, 0.0692], ["N", 0.3333, 0.1667, 0.0692], ["N", 0.5, 0.5, 0.0692], ["N", 0.6667, 0.8333, 0.0692], ["N", 0.5, 0.0, 0.0692], ["N", 0.6667, 0.3333, 0.0692], ["N", 0.8333, 0.6667, 0.0692], ["N", 0.8333, 0.1667, 0.0692], ["Ga", 0.0, 0.5, 0.111], ["Ga", 0.1667, 0.8333, 0.111], ["Ga", 0.0, 0.0, 0.111], ["Ga", 0.1667, 0.3333, 0.111], ["Ga", 0.3333, 0.6667, 0.111], ["Ga", 0.3333, 0.1667, 0.111], ["Ga", 0.5, 0.5, 0.111], ["Ga", 0.6667, 0.8333, 0.111], ["Ga", 0.5, 0.0, 0.111], ["Ga", 0.6667, 0.3333, 0.111], ["Ga", 0.8333, 0.6667, 0.111], ["Ga", 0.8333, 0.1667, 0.111], ["N", 0.1667, 0.6667, 0.1246], ["N", 0.3333, 1.0, 0.1246], ["N", 0.1667, 0.1667, 0.1246], ["N", 0.3333, 0.5, 0.1246], ["N", 0.5, 0.8333, 0.1246], ["N", 0.5, 0.3333, 0.1246], ["N", 0.6667, 0.6667, 0.1246], ["N", 0.8333, 1.0, 0.1246], ["N", 0.6667, 0.1667, 0.1246], ["N", 0.8333, 0.5, 0.1246], ["N", 0.0, 0.8333, 0.1246], ["N", 1.0, 0.3333, 0.1246], ["Ga", 0.1667, 0.6667, 0.1665], ["Ga", 0.3333, 1.0, 0.1665], ["Ga", 0.1667, 0.1667, 0.1665], ["Ga", 0.3333, 0.5, 0.1665], ["Ga", 0.5, 0.8333, 0.1665], ["Ga", 0.5, 0.3333, 0.1665], ["Ga", 0.6667, 0.6667, 0.1665], ["Ga", 0.8333, 1.0, 0.1665], ["Ga", 0.6667, 0.1667, 0.1665], ["Ga", 0.8333, 0.5, 0.1665], ["Ga", 0.0, 0.8333, 0.1665], ["Ga", 1.0, 0.3333, 0.1665], ["N", 0.0, 0.5, 0.1801], ["N", 0.1667, 0.8333, 0.1801], ["N", 0.0, 0.0, 0.1801], ["N", 0.1667, 0.3333, 0.1801], ["N", 0.3333, 0.6667, 0.1801], ["N", 0.3333, 0.1667, 0.1801], ["N", 0.5, 0.5, 0.1801], ["N", 0.6667, 0.8333, 0.1801], ["N", 0.5, 0.0, 0.1801], ["N", 0.6667, 0.3333, 0.1801], ["N", 0.8333, 0.6667, 0.1801], ["N", 0.8333, 0.1667, 0.1801], ["Ga", 0.0, 0.5, 0.2219], ["Ga", 0.1667, 0.8333, 0.2219], ["Ga", 0.0, 0.0, 0.2219], ["Ga", 0.1667, 0.3333, 0.2219], ["Ga", 0.3333, 0.6667, 0.2219], ["Ga", 0.3333, 0.1667, 0.2219], ["Ga", 0.5, 0.5, 0.2219], ["Ga", 0.6667, 0.8333, 0.2219], ["Ga", 0.5, 0.0, 0.2219], ["Ga", 0.6667, 0.3333, 0.2219], ["Ga", 0.8333, 0.6667, 0.2219], ["Ga", 0.8333, 0.1667, 0.2219], ["N", 0.1667, 0.6667, 0.2356], ["N", 0.3333, 1.0, 0.2356], ["N", 0.1667, 0.1667, 0.2356], ["N", 0.3333, 0.5, 0.2356], ["N", 0.5, 0.8333, 0.2356], ["N", 0.5, 0.3333, 0.2356], ["N", 0.6667, 0.6667, 0.2356], ["N", 0.8333, 1.0, 0.2356], ["N", 0.6667, 0.1667, 0.2356], ["N", 0.8333, 0.5, 0.2356], ["N", 0.0, 0.8333, 0.2356], ["N", 1.0, 0.3333, 0.2356], ["H", 0.3333, 1.0, 0.2574], ["H", 0.1667, 0.1667, 0.2574], ["H", 0.3333, 0.5, 0.2574], ["H", 0.5, 0.8333, 0.2574], ["H", 0.6667, 0.6667, 0.2574], ["H", 0.6667, 0.1667, 0.2574], ["H", 0.8333, 0.5, 0.2574], ["H", 0.0, 0.8333, 0.2574], ["H", 1.0, 0.3333, 0.2574], ["O", 0.8108, 0.6433, 0.6386], ["Zr", 0.1547, 0.67, 0.6622], ["O", 0.4902, 0.6323, 0.9107], ["O", 0.993, 0.6509, 0.6895], ["O", 0.8155, 0.1387, 0.9614], ["O", 0.6537, 0.1739, 0.858], ["Sc", 0.46, 0.5388, 0.7195], ["O", 0.8369, 0.837, 0.9146], ["N", 0.3658, 0.0137, 0.8527], ["O", 0.9936, 0.9994, 0.9613], ["Sc", 0.1542, 0.4302, 0.8281], ["O", 0.6937, 0.0463, 0.908], ["Sc", 0.0615, 0.6016, 0.8706], ["O", 0.1983, 0.9151, 0.8002], ["O", 0.4852, 0.4896, 0.7591], ["Sc", 0.9931, 0.8052, 0.7117], ["Sc", 0.312, 0.4826, 0.6617], ["O", 0.6427, 0.813, 0.6385], ["Sc", 0.1832, 0.2548, 0.8804], ["Zr", 0.8484, 0.2368, 0.8743], ["Sc", 0.3701, 0.6237, 0.8744], ["O", 0.9933, 0.1658, 0.6945], ["O", 0.6688, 0.4984, 0.9165], ["O", 0.1332, 0.1375, 0.7998], ["O", 0.0345, 0.253, 0.855], ["O", 0.9913, 0.5162, 0.6387], ["O", 0.9803, 0.9968, 0.6375], ["O", 0.6668, 0.3317, 0.6413], ["O", 0.1643, 0.8273, 0.7376], ["Sc", 0.8668, 0.338, 0.7719], ["O", 0.8364, 0.3294, 0.6885], ["O", 0.3233, 0.8722, 0.9065], ["O", 0.3467, 0.1683, 0.6402], ["O", 0.9316, 0.4181, 0.855], ["Zr", 0.6434, 0.9017, 0.8237], ["O", 0.503, 0.1568, 0.9147], ["Zr", 0.3279, 0.5057, 0.9364], ["Sc", 0.1689, 0.6699, 0.9363], ["Sc", 0.6609, 0.666, 0.9328], ["O", 0.6755, 0.833, 0.7421], ["O", 0.3393, 0.1725, 0.9614], ["O", 0.0104, 0.4838, 0.7436], ["Sc", 0.9865, 0.1584, 0.6515], ["O", 0.5044, 0.0178, 0.962], ["Zr", 0.7963, 0.975, 0.715], ["O", 0.3154, 0.6494, 0.9618], ["O", 0.3582, 0.6252, 0.7377], ["O", 0.101, 0.7755, 0.8505], ["Sc", 0.2511, 0.0784, 0.8248], ["Sc", 0.1881, 0.9221, 0.8791], ["O", 0.4907, 0.4924, 0.6398], ["Sc", 0.4091, 0.6145, 0.78], ["Zr", 0.4921, 0.3305, 0.6672], ["Zr", 0.3094, 0.9936, 0.6668], ["O", 0.1385, 0.3006, 0.7414], ["N", 0.513, 0.9628, 0.8085], ["Sc", 0.6747, 0.1735, 0.9386], ["N", 0.8421, 0.9758, 0.7982], ["Sc", 0.3476, 0.3105, 0.7786], ["O", 0.7045, 0.2943, 0.7933], ["N", 0.2284, 0.6268, 0.8463], ["Sc", 0.497, 0.8319, 0.6653], ["Zr", 0.5608, 0.1603, 0.8189], ["O", 0.9865, 0.3011, 0.7971], ["Sc", 0.8421, 0.4965, 0.932], ["Zr", 0.2021, 0.6682, 0.7447], ["Zr", 0.0016, 0.3504, 0.7113], ["Zr", 0.2843, 0.806, 0.8211], ["Sc", 0.8317, 0.4952, 0.665], ["N", 0.0158, 0.681, 0.9109], ["O", 0.6609, 0.5094, 0.6855], ["O", 0.8543, 0.1832, 0.7441], ["Zr", 0.9926, 0.1506, 0.7715], ["O", 0.8284, 0.3273, 0.9114], ["O", 0.3243, 0.658, 0.6404], ["O", 0.4985, 0.502, 0.9598], ["O", 0.1674, 0.0037, 0.918], ["O", 0.8371, 0.6685, 0.96], ["O", 0.3174, 0.3213, 0.9158], ["Sc", 0.9671, 0.0678, 0.8347], ["O", 0.1622, 0.331, 0.6379], ["O", 0.7936, 0.0302, 0.8537], ["O", 0.1847, 0.3389, 0.9626], ["O", 0.5914, 0.721, 0.8028], ["O", 0.5049, 0.6617, 0.6841], ["O", 0.8195, 0.1652, 0.6376], ["O", 0.5091, 0.8327, 0.8618], ["O", 0.8263, 0.8274, 0.6933], ["O", 0.6871, 0.8362, 0.9588], ["O", 0.0042, 0.5243, 0.9598], ["O", 0.131, 0.0677, 0.8592], ["Zr", 0.5002, 0.9952, 0.8811], ["O", 0.6714, 0.3382, 0.96], ["Sc", 0.7652, 0.7947, 0.7738], ["Sc", 0.162, 0.1685, 0.9418], ["N", 0.2546, 0.6821, 0.7851], ["O", 0.1702, 0.836, 0.9612], ["O", 0.1602, 0.9975, 0.6944], ["O", 0.213, 0.5534, 0.9075], ["O", 0.3004, 0.4301, 0.8599], ["Sc", 0.1202, 0.9376, 0.7644], ["Sc", 0.5063, 0.3356, 0.9327], ["Sc", 0.6725, 0.1629, 0.6652], ["O", 0.2703, 0.1455, 0.7499], ["O", 0.4987, 0.1673, 0.685], ["O", 0.9891, 0.0149, 0.7394], ["O", 0.3262, 0.8262, 0.6858], ["N", 0.3479, 0.3555, 0.6935], ["N", 0.1811, 0.8388, 0.64], ["Sc", 0.3447, 0.0071, 0.9399], ["O", 0.4246, 0.232, 0.8086], ["O", 0.2913, 0.4345, 0.7993], ["Zr", 0.6903, 0.6905, 0.6629], ["O", 0.9181, 0.77, 0.7563], ["Zr", 0.9949, 0.8242, 0.9348], ["Zr", 0.828, 0.0061, 0.9316], ["Zr", 0.1876, 0.1793, 0.7146], ["O", 0.014, 0.1571, 0.9121], ["O", 0.6653, 0.994, 0.6881], ["O", 0.5008, 0.9977, 0.6415], ["O", 0.163, 0.4994, 0.6888]]}, "structure_after_r2scan": {"lattice_angstrom": [[9.567, 5.524, 0.0], [-9.567, 5.524, 0.0], [0.0, 0.0, 46.808]], "sites_fractional": [["Ga", 0.9984, 0.5001, 0.5992], ["Ga", 0.1662, 0.8342, 0.6005], ["Ga", 0.9974, 0.9956, 0.5989], ["Ga", 0.1668, 0.3328, 0.5977], ["Ga", 0.3318, 0.6669, 0.5993], ["Ga", 0.3322, 0.1656, 0.6002], ["Ga", 0.5, 0.4998, 0.5994], ["Ga", 0.6656, 0.8337, 0.5989], ["Ga", 0.4975, 0.9996, 0.6008], ["Ga", 0.6663, 0.3334, 0.6003], ["Ga", 0.8332, 0.6653, 0.599], ["Ga", 0.8282, 0.1652, 0.5981], ["N", 0.166, 0.6661, 0.5857], ["N", 0.3338, 0.001, 0.5859], ["N", 0.1669, 0.1652, 0.5856], ["N", 0.3341, 0.5013, 0.5858], ["N", 0.4979, 0.8339, 0.5862], ["N", 0.5, 0.3333, 0.5864], ["N", 0.6659, 0.6663, 0.5857], ["N", 0.8305, 0.9991, 0.585], ["N", 0.6621, 0.1662, 0.586], ["N", 0.831, 0.4977, 0.5856], ["N", 0.9989, 0.8305, 0.5856], ["N", 0.9985, 0.3332, 0.5856], ["Ga", 0.1666, 0.6669, 0.5442], ["Ga", 0.3336, 0.0002, 0.5445], ["Ga", 0.1671, 0.1661, 0.544], ["Ga", 0.3338, 0.5006, 0.544], ["Ga", 0.4997, 0.8339, 0.5443], ["Ga", 0.5, 0.333, 0.5445], ["Ga", 0.6667, 0.6667, 0.5441], ["Ga", 0.833, 0.9997, 0.5438], ["Ga", 0.6654, 0.1665, 0.5442], ["Ga", 0.8328, 0.4995, 0.5441], ["Ga", 0.0002, 0.8329, 0.5441], ["Ga", 0.9997, 0.3337, 0.5439], ["N", 0.0, 0.5, 0.5303], ["N", 0.1667, 0.8333, 0.5303], ["N", 0.0, 0.0, 0.5303], ["N", 0.1667, 0.3333, 0.5303], ["N", 0.3333, 0.6667, 0.5303], ["N", 0.3333, 0.1667, 0.5303], ["N", 0.5, 0.5, 0.5303], ["N", 0.6667, 0.8333, 0.5303], ["N", 0.5, 0.0, 0.5303], ["N", 0.6667, 0.3333, 0.5303], ["N", 0.8333, 0.6667, 0.5303], ["N", 0.8333, 0.1667, 0.5303], ["Ga", 0.0, 0.5, 0.4884], ["Ga", 0.1667, 0.8333, 0.4884], ["Ga", 0.0, 0.0, 0.4884], ["Ga", 0.1667, 0.3333, 0.4884], ["Ga", 0.3333, 0.6667, 0.4884], ["Ga", 0.3333, 0.1667, 0.4884], ["Ga", 0.5, 0.5, 0.4884], ["Ga", 0.6667, 0.8333, 0.4884], ["Ga", 0.5, 0.0, 0.4884], ["Ga", 0.6667, 0.3333, 0.4884], ["Ga", 0.8333, 0.6667, 0.4884], ["Ga", 0.8333, 0.1667, 0.4884], ["N", 0.1667, 0.6667, 0.4748], ["N", 0.3333, 1.0, 0.4748], ["N", 0.1667, 0.1667, 0.4748], ["N", 0.3333, 0.5, 0.4748], ["N", 0.5, 0.8333, 0.4748], ["N", 0.5, 0.3333, 0.4748], ["N", 0.6667, 0.6667, 0.4748], ["N", 0.8333, 1.0, 0.4748], ["N", 0.6667, 0.1667, 0.4748], ["N", 0.8333, 0.5, 0.4748], ["N", 0.0, 0.8333, 0.4748], ["N", 1.0, 0.3333, 0.4748], ["Ga", 0.1667, 0.6667, 0.433], ["Ga", 0.3333, 1.0, 0.433], ["Ga", 0.1667, 0.1667, 0.433], ["Ga", 0.3333, 0.5, 0.433], ["Ga", 0.5, 0.8333, 0.433], ["Ga", 0.5, 0.3333, 0.433], ["Ga", 0.6667, 0.6667, 0.433], ["Ga", 0.8333, 1.0, 0.433], ["Ga", 0.6667, 0.1667, 0.433], ["Ga", 0.8333, 0.5, 0.433], ["Ga", 0.0, 0.8333, 0.433], ["Ga", 1.0, 0.3333, 0.433], ["N", 0.0, 0.5, 0.4193], ["N", 0.1667, 0.8333, 0.4193], ["N", 0.0, 0.0, 0.4193], ["N", 0.1667, 0.3333, 0.4193], ["N", 0.3333, 0.6667, 0.4193], ["N", 0.3333, 0.1667, 0.4193], ["N", 0.5, 0.5, 0.4193], ["N", 0.6667, 0.8333, 0.4193], ["N", 0.5, 0.0, 0.4193], ["N", 0.6667, 0.3333, 0.4193], ["N", 0.8333, 0.6667, 0.4193], ["N", 0.8333, 0.1667, 0.4193], ["Ga", 0.0, 0.5, 0.3775], ["Ga", 0.1667, 0.8333, 0.3775], ["Ga", 0.0, 0.0, 0.3775], ["Ga", 0.1667, 0.3333, 0.3775], ["Ga", 0.3333, 0.6667, 0.3775], ["Ga", 0.3333, 0.1667, 0.3775], ["Ga", 0.5, 0.5, 0.3775], ["Ga", 0.6667, 0.8333, 0.3775], ["Ga", 0.5, 0.0, 0.3775], ["Ga", 0.6667, 0.3333, 0.3775], ["Ga", 0.8333, 0.6667, 0.3775], ["Ga", 0.8333, 0.1667, 0.3775], ["N", 0.1667, 0.6667, 0.3638], ["N", 0.3333, 1.0, 0.3638], ["N", 0.1667, 0.1667, 0.3638], ["N", 0.3333, 0.5, 0.3638], ["N", 0.5, 0.8333, 0.3638], ["N", 0.5, 0.3333, 0.3638], ["N", 0.6667, 0.6667, 0.3638], ["N", 0.8333, 1.0, 0.3638], ["N", 0.6667, 0.1667, 0.3638], ["N", 0.8333, 0.5, 0.3638], ["N", 0.0, 0.8333, 0.3638], ["N", 1.0, 0.3333, 0.3638], ["H", 0.3333, 1.0, 0.342], ["H", 0.1667, 0.1667, 0.342], ["H", 0.3333, 0.5, 0.342], ["H", 0.5, 0.8333, 0.342], ["H", 0.6667, 0.6667, 0.342], ["H", 0.6667, 0.1667, 0.342], ["H", 0.8333, 0.5, 0.342], ["H", 0.0, 0.8333, 0.342], ["H", 1.0, 0.3333, 0.342], ["Ga", 0.002, 0.5028, 0.9985], ["Ga", 0.1683, 0.8336, 0.0013], ["Ga", 0.998, 0.9995, 0.0014], ["Ga", 0.1683, 0.3364, 0.0012], ["Ga", 0.3343, 0.6675, 0.0007], ["Ga", 0.3363, 0.1688, 0.0011], ["Ga", 0.5009, 0.5012, 0.9998], ["Ga", 0.6689, 0.8347, 0.9981], ["Ga", 0.5032, 0.0017, 0.0006], ["Ga", 0.6691, 0.3353, 0.9999], ["Ga", 0.8334, 0.6658, 0.9997], ["Ga", 0.8341, 0.1654, 0.0004], ["N", 0.1677, 0.6672, 0.0141], ["N", 0.3347, 0.0011, 0.0141], ["N", 0.1672, 0.1669, 0.0138], ["N", 0.3362, 0.5018, 0.0143], ["N", 0.5028, 0.834, 0.0131], ["N", 0.5027, 0.3359, 0.0136], ["N", 0.6677, 0.6676, 0.013], ["N", 0.8326, 0.999, 0.0142], ["N", 0.6694, 0.1695, 0.014], ["N", 0.8351, 0.5012, 0.0134], ["N", 0.0003, 0.833, 0.0136], ["N", 0.0001, 0.3352, 0.0131], ["Ga", 0.1665, 0.6662, 0.0555], ["Ga", 0.3336, 0.0001, 0.0557], ["Ga", 0.1667, 0.1667, 0.0556], ["Ga", 0.3342, 0.5005, 0.0557], ["Ga", 0.5009, 0.8334, 0.0551], ["Ga", 0.5009, 0.3342, 0.0554], ["Ga", 0.6669, 0.6672, 0.0549], ["Ga", 0.8326, 0.9995, 0.0556], ["Ga", 0.6671, 0.1674, 0.0555], ["Ga", 0.8338, 0.5002, 0.0551], ["Ga", 0.9997, 0.8329, 0.0555], ["Ga", 0.9997, 0.3339, 0.0551], ["N", 0.0, 0.5, 0.0692], ["N", 0.1667, 0.8333, 0.0692], ["N", 0.0, 0.0, 0.0692], ["N", 0.1667, 0.3333, 0.0692], ["N", 0.3333, 0.6667, 0.0692], ["N", 0.3333, 0.1667, 0.0692], ["N", 0.5, 0.5, 0.0692], ["N", 0.6667, 0.8333, 0.0692], ["N", 0.5, 0.0, 0.0692], ["N", 0.6667, 0.3333, 0.0692], ["N", 0.8333, 0.6667, 0.0692], ["N", 0.8333, 0.1667, 0.0692], ["Ga", 0.0, 0.5, 0.111], ["Ga", 0.1667, 0.8333, 0.111], ["Ga", 0.0, 0.0, 0.111], ["Ga", 0.1667, 0.3333, 0.111], ["Ga", 0.3333, 0.6667, 0.111], ["Ga", 0.3333, 0.1667, 0.111], ["Ga", 0.5, 0.5, 0.111], ["Ga", 0.6667, 0.8333, 0.111], ["Ga", 0.5, 0.0, 0.111], ["Ga", 0.6667, 0.3333, 0.111], ["Ga", 0.8333, 0.6667, 0.111], ["Ga", 0.8333, 0.1667, 0.111], ["N", 0.1667, 0.6667, 0.1246], ["N", 0.3333, 1.0, 0.1246], ["N", 0.1667, 0.1667, 0.1246], ["N", 0.3333, 0.5, 0.1246], ["N", 0.5, 0.8333, 0.1246], ["N", 0.5, 0.3333, 0.1246], ["N", 0.6667, 0.6667, 0.1246], ["N", 0.8333, 1.0, 0.1246], ["N", 0.6667, 0.1667, 0.1246], ["N", 0.8333, 0.5, 0.1246], ["N", 0.0, 0.8333, 0.1246], ["N", 1.0, 0.3333, 0.1246], ["Ga", 0.1667, 0.6667, 0.1665], ["Ga", 0.3333, 1.0, 0.1665], ["Ga", 0.1667, 0.1667, 0.1665], ["Ga", 0.3333, 0.5, 0.1665], ["Ga", 0.5, 0.8333, 0.1665], ["Ga", 0.5, 0.3333, 0.1665], ["Ga", 0.6667, 0.6667, 0.1665], ["Ga", 0.8333, 1.0, 0.1665], ["Ga", 0.6667, 0.1667, 0.1665], ["Ga", 0.8333, 0.5, 0.1665], ["Ga", 0.0, 0.8333, 0.1665], ["Ga", 1.0, 0.3333, 0.1665], ["N", 0.0, 0.5, 0.1801], ["N", 0.1667, 0.8333, 0.1801], ["N", 0.0, 0.0, 0.1801], ["N", 0.1667, 0.3333, 0.1801], ["N", 0.3333, 0.6667, 0.1801], ["N", 0.3333, 0.1667, 0.1801], ["N", 0.5, 0.5, 0.1801], ["N", 0.6667, 0.8333, 0.1801], ["N", 0.5, 0.0, 0.1801], ["N", 0.6667, 0.3333, 0.1801], ["N", 0.8333, 0.6667, 0.1801], ["N", 0.8333, 0.1667, 0.1801], ["Ga", 0.0, 0.5, 0.2219], ["Ga", 0.1667, 0.8333, 0.2219], ["Ga", 0.0, 0.0, 0.2219], ["Ga", 0.1667, 0.3333, 0.2219], ["Ga", 0.3333, 0.6667, 0.2219], ["Ga", 0.3333, 0.1667, 0.2219], ["Ga", 0.5, 0.5, 0.2219], ["Ga", 0.6667, 0.8333, 0.2219], ["Ga", 0.5, 0.0, 0.2219], ["Ga", 0.6667, 0.3333, 0.2219], ["Ga", 0.8333, 0.6667, 0.2219], ["Ga", 0.8333, 0.1667, 0.2219], ["N", 0.1667, 0.6667, 0.2356], ["N", 0.3333, 1.0, 0.2356], ["N", 0.1667, 0.1667, 0.2356], ["N", 0.3333, 0.5, 0.2356], ["N", 0.5, 0.8333, 0.2356], ["N", 0.5, 0.3333, 0.2356], ["N", 0.6667, 0.6667, 0.2356], ["N", 0.8333, 1.0, 0.2356], ["N", 0.6667, 0.1667, 0.2356], ["N", 0.8333, 0.5, 0.2356], ["N", 0.0, 0.8333, 0.2356], ["N", 1.0, 0.3333, 0.2356], ["H", 0.3333, 1.0, 0.2574], ["H", 0.1667, 0.1667, 0.2574], ["H", 0.3333, 0.5, 0.2574], ["H", 0.5, 0.8333, 0.2574], ["H", 0.6667, 0.6667, 0.2574], ["H", 0.6667, 0.1667, 0.2574], ["H", 0.8333, 0.5, 0.2574], ["H", 0.0, 0.8333, 0.2574], ["H", 1.0, 0.3333, 0.2574], ["O", 0.8123, 0.6461, 0.6384], ["Zr", 0.1585, 0.6733, 0.6627], ["O", 0.4917, 0.6298, 0.9102], ["O", 0.9961, 0.6566, 0.689], ["O", 0.8169, 0.1396, 0.9614], ["O", 0.6596, 0.1753, 0.8587], ["Sc", 0.4591, 0.5422, 0.7198], ["O", 0.8379, 0.8368, 0.9146], ["N", 0.369, 0.0155, 0.8529], ["O", 0.9951, 0.0005, 0.9613], ["Sc", 0.154, 0.4249, 0.8284], ["O", 0.6961, 0.046, 0.9082], ["Sc", 0.0677, 0.5982, 0.8709], ["O", 0.2, 0.9165, 0.801], ["O", 0.489, 0.4952, 0.759], ["Sc", 0.9961, 0.8103, 0.7119], ["Sc", 0.3138, 0.4837, 0.6614], ["O", 0.6455, 0.8131, 0.6383], ["Sc", 0.1832, 0.2494, 0.8802], ["Zr", 0.8529, 0.2325, 0.875], ["Sc", 0.3739, 0.6223, 0.8734], ["O", 0.9974, 0.1688, 0.6946], ["O", 0.6704, 0.4985, 0.9163], ["O", 0.135, 0.1381, 0.8004], ["O", 0.0358, 0.2454, 0.8543], ["O", 0.996, 0.5218, 0.6384], ["O", 0.9849, 0.9992, 0.6371], ["O", 0.6714, 0.3339, 0.641], ["O", 0.1664, 0.8324, 0.7373], ["Sc", 0.8694, 0.3405, 0.7717], ["O", 0.8419, 0.3328, 0.6881], ["O", 0.3255, 0.8734, 0.9067], ["O", 0.3519, 0.17, 0.6399], ["O", 0.9401, 0.4139, 0.8555], ["Zr", 0.6466, 0.9069, 0.8231], ["O", 0.5053, 0.1581, 0.9148], ["Zr", 0.3287, 0.5059, 0.9358], ["Sc", 0.1727, 0.673, 0.9361], ["Sc", 0.662, 0.6656, 0.9326], ["O", 0.6789, 0.8336, 0.7419], ["O", 0.3401, 0.1737, 0.9612], ["O", 0.0134, 0.4868, 0.7434], ["Sc", 0.9903, 0.1596, 0.6519], ["O", 0.5057, 0.0193, 0.9619], ["Zr", 0.8005, 0.9805, 0.7159], ["O", 0.3181, 0.65, 0.9614], ["O", 0.3569, 0.6285, 0.7375], ["O", 0.1073, 0.7722, 0.8505], ["Sc", 0.2563, 0.0815, 0.8251], ["Sc", 0.1883, 0.919, 0.8791], ["O", 0.4919, 0.4914, 0.6396], ["Sc", 0.4096, 0.6174, 0.7799], ["Zr", 0.4959, 0.3333, 0.6673], ["Zr", 0.3127, 0.9969, 0.6672], ["O", 0.1427, 0.3049, 0.7413], ["N", 0.5209, 0.9737, 0.8082], ["Sc", 0.6767, 0.1745, 0.9386], ["N", 0.8444, 0.9777, 0.7978], ["Sc", 0.3549, 0.3154, 0.779], ["O", 0.712, 0.3028, 0.7943], ["N", 0.232, 0.6239, 0.8455], ["Sc", 0.5017, 0.8347, 0.6654], ["Zr", 0.5681, 0.1684, 0.8197], ["O", 0.9905, 0.3058, 0.7965], ["Sc", 0.8443, 0.4965, 0.9318], ["Zr", 0.2037, 0.6738, 0.7456], ["Zr", 0.0064, 0.3534, 0.7115], ["Zr", 0.2895, 0.8092, 0.8221], ["Sc", 0.8355, 0.4981, 0.6652], ["N", 0.0181, 0.6832, 0.9107], ["O", 0.6657, 0.5116, 0.685], ["O", 0.8584, 0.1847, 0.7441], ["Zr", 0.9987, 0.1557, 0.772], ["O", 0.8304, 0.3277, 0.9117], ["O", 0.3274, 0.6599, 0.64], ["O", 0.4993, 0.5027, 0.9595], ["O", 0.1683, 0.0044, 0.9179], ["O", 0.8381, 0.6686, 0.9597], ["O", 0.3179, 0.321, 0.9157], ["Sc", 0.9678, 0.0588, 0.835], ["O", 0.1647, 0.3313, 0.6374], ["O", 0.7957, 0.0268, 0.854], ["O", 0.1857, 0.34, 0.9622], ["O", 0.5916, 0.7256, 0.8027], ["O", 0.5078, 0.6636, 0.6838], ["O", 0.8244, 0.1676, 0.6375], ["O", 0.5053, 0.8332, 0.8608], ["O", 0.8314, 0.8342, 0.6932], ["O", 0.6874, 0.8355, 0.9589], ["O", 0.0073, 0.5266, 0.9596], ["O", 0.1327, 0.0625, 0.8595], ["Zr", 0.5025, 0.996, 0.8812], ["O", 0.6733, 0.3397, 0.9599], ["Sc", 0.7649, 0.7928, 0.7742], ["Sc", 0.1626, 0.1689, 0.9416], ["N", 0.2634, 0.6924, 0.7853], ["O", 0.1725, 0.8378, 0.9611], ["O", 0.1637, 0.0016, 0.6939], ["O", 0.2158, 0.5567, 0.9069], ["O", 0.3001, 0.4254, 0.8599], ["Sc", 0.1225, 0.9399, 0.7651], ["Sc", 0.5073, 0.3357, 0.9324], ["Sc", 0.6778, 0.1654, 0.6655], ["O", 0.2734, 0.1489, 0.7505], ["O", 0.5033, 0.1699, 0.6844], ["O", 0.9947, 0.0201, 0.7395], ["O", 0.3299, 0.8297, 0.6854], ["N", 0.3506, 0.3582, 0.6932], ["N", 0.1872, 0.8422, 0.6398], ["Sc", 0.3462, 0.0084, 0.9397], ["O", 0.4295, 0.2353, 0.8087], ["O", 0.2932, 0.436, 0.7991], ["Zr", 0.6954, 0.6948, 0.6637], ["O", 0.9202, 0.7742, 0.7561], ["Zr", 0.9963, 0.825, 0.9347], ["Zr", 0.8286, 0.0052, 0.932], ["Zr", 0.191, 0.1816, 0.7152], ["O", 0.0131, 0.1572, 0.9118], ["O", 0.6706, 0.9964, 0.6879], ["O", 0.5063, 0.9999, 0.6412], ["O", 0.1644, 0.4992, 0.6877]]}, "definitions": "The barrier for holes is the channel's valence edge less the insulator's, and that for electrons is the insulator's conduction edge less the channel's. By our own rule, the glass's valence edge passes over one filled level for every 20 anions, which in oxides usually puts it 0.2 to 0.7 eV under the highest, and with nitrogen can put it further. Its conduction edge passes over up to as many empty levels that are spread over fewer than ten atoms.", "run_times": ["r²SCAN and HSE06 on the channel's crystal (4 atoms): 11 s on 16 vCPUs (Intel Xeon).", "melt, quench and vibrations of the glass with PET-MAD, 6 runs (105 atoms): 2,000 to 2,181 s each on 4 vCPUs (AMD EPYC).", "r²SCAN relaxation of the glass in the DFT code, 6 runs (105 atoms): 146 to 685 s each on 16 vCPUs (AMD EPYC, Intel Xeon).", "levels of the glass in the DFT code, once with HSE06 and twice with dielectric-dependent PBE0, 6 runs (105 atoms): 254 to 1,085 s each on 16 vCPUs (AMD EPYC, Intel Xeon).", "melt and quench of the insulator on the channel with PET-MAD, 10 runs (289 atoms): 941 to 1,762 s each on 16 vCPUs (AMD EPYC, Intel Xeon).", "r²SCAN relaxation of the stack in the DFT code, 10 runs (379 atoms): 388 to 1,444 s each on 16 vCPUs (AMD EPYC, Intel Xeon)."]}